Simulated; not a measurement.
{"formula": "Li2CaThCl8", "space_group": "P-1", "property": "spin–orbit splittings at the band edges", "method": {"name": "r²SCAN with spin–orbit coupling", "program": "dft", "known_error": "In our tests on 11 semiconductors with no atom heavier than tellurium, r²SCAN's split-off energies were typically 5% under the measured ones (in Carrier and Wei, arXiv:cond-mat/0403409), while its gaps are usually too narrow, and its spin splittings have had only one test against measurement (Sakano et al., arXiv:1205.3005)."}, "notes": ["The bands, and so the gap, were made self-consistent with spin–orbit coupling, with no atom moved.", "The crystal has an inversion, which with time reversal keeps every level twofold, so no band's spins are split.", "Coordinates of k are in the reciprocal axes of the conventional cell.", "The remaining notes are on the crystal's structure and ground state.", "The gap of a halide in r²SCAN+rVV10 is typically 25 to 35% too narrow, by our tests."], "values": {"r²SCAN_gap_without_the_coupling_eV": 4.7, "r²SCAN_gap_with_the_coupling_eV": 4.61, "valence_top_at": "Γ", "conduction_bottom_at": "zone-boundary point k = (0.5, −0.5, 0.5)", "valence_spin_splitting_meV": 0, "valence_spin_splitting_coefficient_α_eV_Å": 0, "conduction_spin_splitting_meV": 0, "conduction_spin_splitting_coefficient_α_eV_Å": 0}, "structure": {"cell": {"a": 6.371, "b": 6.498, "c": 8.333, "alpha": 106.6, "beta": 89.86, "gamma": 101.66}, "sites": [["Li", "2i", 0.4518, 0.634, 0.1709], ["Ca", "1a", 0, 0, 0], ["Th", "1b", 0, 0, 0.5], ["Cl", "2i", 0.1097, 0.7632, 0.6909], ["Cl", "2i", 0.1082, 0.7488, 0.1978], ["Cl", "2i", 0.3912, 0.2534, 0.5546], ["Cl", "2i", 0.3918, 0.2565, 0.0521]], "relaxed_in": "r²SCAN+rVV10", "starting_structure": "a calculated one from the Alexandria database"}, "ground_state": {"method": "r²SCAN+rVV10", "program": "dft", "energy_above_hull_meV_per_atom": 74, "magnetic_order": "none"}, "notes_on_the_results": {"notes": ["Without the coupling, neither edge is a threefold level that lies clear of the other bands, so no split-off energy is given."]}, "run_times": {"this_property": ["r²SCAN single point (12 atoms, 40 k-points): 11 s on 4 vCPUs (Intel Xeon).", "r²SCAN single point (12 atoms, 140 k-points): 14 s on 16 vCPUs (Intel Xeon).", "r²SCAN single point with band energies, 2 runs (12 atoms, 40 k-points): 7 s (bands at 37 k-points) and 11 s (bands at 145 k-points) on 16 vCPUs (Intel Xeon).", "r²SCAN+SOC single point with band energies (12 atoms, 40 k-points, with a search for the band edges over many further k-points): 14 s on 16 vCPUs (Intel Xeon).", "Together these used 13 vCPU-minutes."]}}